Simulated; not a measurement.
{"formula": "BiAsO4", "space_group": "I4_1/a", "property": "electronic permittivity and Born charges", "method": {"name": "HSE06 perturbation theory, with the ions held, on the structure from r²SCAN", "program": "dft", "known_error": "In our tests of HSE06 on 19 crystals without moments, the electronic permittivity was typically 2% from the measured one, and at worst 35% too low."}, "notes": ["The indices and the reflectance, at normal incidence, hold well below the gap and above the vibrations, and the polarisability is by Clausius and Mossotti's relation. A single permittivity is a mean over directions, and the single index and the reflectance follow from the mean electronic permittivity. The principal indices are listed lowest first, and the birefringence is their spread.", "Tensors have x along a and y in the plane of a and b, and a Born tensor is that of the atom at its site's listed position, with a row for each direction of the field.", "The structure's stability wasn't tested in HSE06.", "The values leave out spin–orbit coupling.", "The remaining notes are on the crystal's structure and ground state.", "With spin–orbit coupling a gap in r²SCAN is usually too narrow, so it needn't be nearer the real one than the gap without."], "structure": {"origin_choice": 2, "cell": {"a": 5.096, "c": 11.702}, "sites": [["Bi", "4a", 0, 0.25, 0.125], ["As", "4b", 0, 0.25, 0.625], ["O", "16f", 0.14, 0.0044, 0.7023]], "relaxed_in": "r²SCAN", "starting_structure": "a calculated one from the Materials Project"}, "values": {"electronic_permittivity": 4.7, "refractive_index": 2.17, "principal_refractive_indices": [2.145, 2.18, 2.18], "birefringence": 0.035, "reflectance_below_the_gap": 0.136, "electronic_polarisability_Å3_per_formula_unit": 10.0, "electronic_permittivity_tensor": [[4.75, 0, 0], [0, 4.75, 0], [0, 0, 4.6]], "born_charges_e": [{"site": "Bi", "mean": 5.24, "tensor": [[5.14, -0.02, 0], [0.02, 5.14, 0], [0, 0, 5.43]]}, {"site": "As", "mean": 4.26, "tensor": [[4.61, 0.05, 0], [-0.05, 4.61, 0], [0, 0, 3.57]]}, {"site": "O", "mean": -2.37, "tensor": [[-2.31, 0.85, 0.18], [0.87, -2.57, 0.66], [-0.01, 0.7, -2.25]]}]}, "measured": ["Measured: refractive index 2.2 (tetrarooseveltite, scheelite type, at 589 nm, mean index).", "Measured: refractive index 2.2 (β, at 589 nm, only one index listed)."], "ground_state": {"method": "r²SCAN", "program": "dft", "energy_above_hull_meV_per_atom": 0, "magnetic_order": "none"}, "notes_on_the_results": {"notes": ["The remaining notes are on the crystal's structure and ground state.", "Without spin–orbit coupling, a wide gap in r²SCAN of an oxide of Bi is typically within about 10% of the measured edge of absorption."]}, "run_times": {"this_property": ["HSE06 single point (12 atoms, 16 k-points): 9 s on 16 vCPUs (AMD EPYC).", "HSE06 DFPT permittivity and Born charges with their ground state, 2 runs (12 atoms): 3.1 min (16 k-points) and 5.7 min (75 k-points) on 16 vCPUs (AMD EPYC).", "Together these used 2.4 vCPU-hours."]}}